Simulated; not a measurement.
{"step": "cyclo[CH(O)CHCH2CHCHCH]* → cyclo[CCH(O)CHCH2CHCH]* + H*", "face": "Ir(211)", "about": "Part of a network of reactions for the thermal atomic layer deposition of Ir on itself. The slab was cut from the crystal at rev-vdW-DF2's lattice (a = 3.859 Å), and is 8.5 Å thick, with its lowest 50% of atoms held. It has (111) terraces three atoms wide, between (100) steps. In rev-vdW-DF2's tests of this slab with Cl, CO and an adatom, a finer k-mesh than the energies' moved an energy of adsorption by up to 0.008 eV (0.4%), a wider cell (where the site was the same) by 0.009 eV (0.5%), and more held layers by 0.02 eV (1.2%), where the percentages are of those energies' mean size.", "method": "Plane-wave PAW DFT in our DFT code. rev-vdW-DF2 made the structures and vibrations, from starts that learned potentials proposed, and r²SCAN+rVV10, optB88-vdW and RPBE are single points on those structures. optB88-vdW is close kin to rev-vdW-DF2, so their agreement shows little, and RPBE has no dispersion, so it binds large fragments too weakly. A star marks what is adsorbed. Each fragment is alone in its cell on a clean face, where a film that grows is crowded and rough. Energies are electronic, with no zero-point energy unless they say so. The slab is Ir72, with its lowest 36 atoms held, in a cell of 1.09 nm² by 25 Å, with a dipole correction. Its k-mesh is 2×2 shifted for structures and 3×3 shifted for energies, which are extrapolated from a Gaussian smearing of 0.2 eV. Each energy had a search for lower electronic states. rev-vdW-DF2's also tested for a magnet, and the other methods have spin only where it found one. Wavenumbers are with the slab held still, so by the reduced mass the stretch of a bond to one of its atoms is too low, by up to about half where that atom is much the lighter. Reactants and products are each at their lowest found, and apart, from runs that aren't among those timed here. Atoms count as bonded within 1.22 times the sum of their covalent radii plus 0.1 Å, and hollows of different stacking aren't told apart.", "search": "The learned potential PET-MAD began 18 scans and 40 guesses with the bonds half made, and refined the lowest, which it also tried at 24 other places. Another learned potential climbed from 32 copies of the lowest tops. DFT tried 1 of the lowest paths, and a lower one may exist. Moves between sites and conformers are taken to be faster than the step. One calculator jumped between all these structures, which is the likely cause of any warning on its trajectory's energy.", "known_errors": ["Against 15 barriers of small molecules on Ru, Rh, Ir and NiAl, derived from measurements (three are those of functionals that match molecular beams, one of them RPBE), the mean absolute error was 0.41 eV (46% of the mean size) in rev-vdW-DF2, 0.50 (55%) in r²SCAN+rVV10, 0.35 (39%) in optB88-vdW and 0.16 (18%) in RPBE. On average rev-vdW-DF2 put the 7 from the gas 0.56 eV (77%) too low, the 5 splittings on the surface 0.29 eV (31%) too low and the 3 recombinations 0.28 eV (22%) too high. In rev-vdW-DF2, 29 differences between them of over 0.2 eV (0.87 on average) were 58% off, and 86% had the right sign. So rev-vdW-DF2 missed our pass mark (0.2 eV and 25%, with differences under 50% off and 85% right in sign). RPBE met it. Trends between faces are barely tested. No measured case had a halogen, a precursor or a large ligand, or was on Mo or a silicide.", "A random 162 steps were searched again on PET-MAD alone, about three times as hard and from another seed. In rev-vdW-DF2 its top was over 0.1 eV lower (about 14% of a typical barrier) in 24, and that much higher in 11. Only 10 of the lower ones were converged saddles that lead to the products, and those were at most 0.5 eV lower.", "As a test of the program alone, VASP made r²SCAN+rVV10 single points on the same structures for 1099 steps of smaller fragments without spin. Its barriers differed from our DFT code's by a mean 0.004 eV (0.6% of their mean size), and by at most 0.03."], "outcome": "The top is a saddle that was converged on DFT's forces, with a negative curvature along its mode. DFT relaxations from its two sides gave the structures before and after it. Those could stop at 0.05 eV/Å, so either may be a shelf and no true minimum.", "top_above_the_reactants_eV": {"rev-vdW-DF2": 0.97, "r²SCAN+rVV10": 0.84, "optB88-vdW": 1.12, "RPBE": 1.46, "range": "0.62 eV, 56% of their mean size (0.28 eV without RPBE)"}, "reaction_energy_eV": {"rev-vdW-DF2": 0.08, "r²SCAN+rVV10": -0.12, "optB88-vdW": 0.22, "RPBE": 0.57, "range": "0.69 eV, 279% of their mean size (0.34 eV without RPBE)", "signs": "differ"}, "rates": {"about": "By transition-state theory, at kT/h over the highest in free energy of the top and the two sides, with no tunnelling, diffusion or count of equivalent paths. Where two fragments meet, a constant is per site, and is to be multiplied by both coverages. The adsorbate's atoms vibrate harmonically on a rigid slab, with imaginary modes and those under 50 cm⁻¹ raised to that, which understates the entropy of what is loosely bound.", "°C": [200, 300, 400], "forward": {"rev-vdW-DF2_zero_point_change_to_the_top_eV": -0.14, "rev-vdW-DF2_prefactor_over_the_top_at_300_°C_per_s": "5.5e+12", "log10_rate_constant_per_s": {"rev-vdW-DF2": [3.8, 5.4, 6.5], "r²SCAN+rVV10": [5.2, 6.6, 7.5], "optB88-vdW": [2.3, 4.2, 5.5], "RPBE": [-1.4, 1.1, 2.9], "range": [6.6, 5.5, 4.6], "range_without_RPBE": [2.9, 2.4, 2.0]}}, "backward": {"rev-vdW-DF2_zero_point_change_to_the_top_eV": -0.01, "rev-vdW-DF2_prefactor_over_the_top_at_300_°C_per_s": "8.3e+12", "log10_rate_constant_per_s": {"rev-vdW-DF2": [3.4, 5.1, 6.3], "r²SCAN+rVV10": [2.7, 4.5, 5.8], "optB88-vdW": [3.4, 5.1, 6.3], "RPBE": [3.4, 5.1, 6.3], "range": [0.7, 0.6, 0.5], "range_without_RPBE": [0.7, 0.6, 0.5]}}}, "in_rev-vdW-DF2": {"apart": {"cyclo[CH(O)CHCH2CHCHCH]*": "O to 1 Ir; C to 1 Ir (×4)", "H*": "H to 2 Ir", "cyclo[CCH(O)CHCH2CHCH]*": "O to 2 Ir; C to 2 Ir; C to 1 Ir (×3)"}, "along_the_path": {"before": {"eV_against_the_top_on_the_structures_mesh": -0.03, "parting_C4–H5_Å": 1.24, "bonded": "O to 2 Ir; C to 2 Ir; H to 1 Ir; C to 1 Ir (×3)"}, "top": {"eV_against_the_top_on_the_structures_mesh": 0.0, "parting_C4–H5_Å": 1.43, "bonded": "O to 2 Ir; C to 2 Ir; H to 1 Ir; C to 1 Ir (×3)"}, "after": {"eV_against_the_top_on_the_structures_mesh": -0.61, "parting_C4–H5_Å": 2.54, "bonded": "O to 2 Ir; C to 2 Ir; H to 1 Ir; C to 1 Ir (×3)"}}, "at_the_top": {"bonds_to_the_slab_Å": {"O1–Ir(s)": [2.1, 2.15], "C4–Ir(s)": [2.11, 2.21], "H5–Ir(s)": [1.68], "C6–Ir(s)": [2.27], "C8–Ir(s)": [2.2], "C13–Ir(s)": [2.12]}, "own_bonds_Å": {"O1–C2": 1.44, "C2–C4": 1.53, "C4–C6": 1.49, "C6–C8": 1.42, "C8–C10": 1.51, "C2–C13": 1.53, "C10–C13": 1.52}, "bader_charge_e": -0.69, "bader_charges_e": {"O1": -0.93, "C2": 0.49, "C4": -0.2, "C6": -0.08, "C8": -0.07, "C10": 0.04, "C13": -0.1}, "work_function_eV": {"clean": 5.53, "with_it": 4.69}, "d_band_centre_of_the_bonded_atoms_when_clean_eV": -2.13, "largest_move_of_a_slab_atom_Å": 0.26, "wavenumbers_cm-1": "616i 164 207 233 291 318 337 420 447 468 508 538 585 620 660 783 824 866 872 911 947 957 980 1033 1049 1062 1146 1169 1198 1236 1266 1291 1320 1381 1400 1853 2787 2839 2844 2952 2969 3043", "structure_Å": "O1 0.00 0.00 0.76; C2 1.25 -0.32 1.40; H3 0.98 -0.58 2.44; C4 2.00 -1.47 0.75; H5 1.53 -2.63 1.45; C6 3.45 -1.57 1.11; H7 3.85 -2.59 1.19; C8 4.18 -0.49 1.68; H9 5.09 -0.75 2.23; C10 3.40 0.69 2.20; H11 4.03 1.61 2.20; H12 3.15 0.51 3.27; C13 2.13 0.93 1.39; H14 1.56 1.76 1.82; Ir(s) 0.12 0.49 -1.33; Ir(s) -1.39 -1.40 0.04; Ir(s) 2.19 -1.27 -1.34; Ir(s) 0.74 -3.15 0.06; Ir(s) 4.64 -0.46 -0.47; Ir(s) 2.58 1.38 -0.64"}}, "run_times": ["a search for a fragment's poses with the learned potential PET-MAD (86 atoms): 806 s on 16 vCPUs (Intel Xeon).", "a search for a step's saddles with the learned potential PET-MAD (86 atoms): 927 s on 16 vCPUs (AMD EPYC).", "rev-vdW-DF2 search for a saddle and its ends in our DFT code, with the learned potential PET-MAD choosing the steps (86 atoms): 1,954 s on 16 vCPUs (Intel Xeon).", "rev-vdW-DF2 relaxation of a slab in our DFT code (72 atoms): 37 s on 16 vCPUs (AMD EPYC).", "rev-vdW-DF2 single point on a slab in our DFT code, with a search for lower electronic states, 3 runs (72 to 86 atoms): 23 to 725 s each on 16 vCPUs (AMD EPYC, Intel Xeon).", "r²SCAN+rVV10 single point on a slab in our DFT code, with a search for lower electronic states, 2 runs (72 to 86 atoms): 120 to 289 s each on 16 vCPUs (AMD EPYC).", "optB88-vdW single point on a slab in our DFT code, with a search for lower electronic states, 2 runs (72 to 86 atoms): 48 to 56 s each on 16 vCPUs (AMD EPYC).", "RPBE single point on a slab in our DFT code, with a search for lower electronic states, 2 runs (72 to 86 atoms): 37 to 40 s each on 16 vCPUs (AMD EPYC).", "searches for saddles and their ends with a learned potential, and not DFT (86 atoms): 13 s on one shared H100.", "rev-vdW-DF2 force constants of an adsorbate by finite differences in our DFT code, 3 runs (86 atoms): 774 to 1,720 s each on 16 vCPUs (AMD EPYC, Intel Xeon)."]}